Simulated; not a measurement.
{"material": "amorphous Zr₅₃La₂₃Hf₁₂Ti₁₂ oxide", "nominal_atomic_percent": {"Hf": 4.16, "La": 7.97, "O": 65.34, "Ti": 4.16, "Zr": 18.37}, "how_its_cells_were_made": "The learned potential PET-MAD-S 1.6 cooled 6 melts of about 99 atoms (starting temperature 3600 to 4500 K) at 79 to 99 K/ps, with its pressure corrected to DFT's, to 45% of their starting temperature, and then to 300 K in a few ps. VASP, in r²SCAN+rVV10 without spin, then relaxed each glass's atoms and volume at 0 K. Springs kept the hot anions from pairing. So fast a quench leaves more disorder than a real glass has, and the composition may really crystallise or unmix.", "cell": "Number 2 of 6. One cell's values scatter about the glass's.", "atoms_in_the_cell": {"Hf": 4, "La": 8, "O": 64, "Ti": 4, "Zr": 18}, "structure": {"method": "A learned potential's quench, last relaxed in r²SCAN+rVV10 by our DFT code.", "cubic_cell_side_angstrom": 10.904, "positions_angstrom": {"Hf": [[6.87, 2.43, 2.72], [9.16, 10.02, 8.92], [5.56, 3.8, 10.29], [0.41, 0.41, 0.07]], "La": [[7.92, 6.23, 8.59], [8.14, 5.9, 1.73], [5.98, 3.14, 6.72], [10.34, 2.59, 2.97], [0.05, 1.74, 6.82], [6.04, 6.5, 5.22], [8.89, 2.79, 10.02], [0.61, 8.12, 7.06]], "O": [[9.68, 10.67, 4.19], [4.58, 0.02, 0.74], [10.1, 3.44, 8.21], [0.05, 4.83, 2.2], [1.29, 10.29, 6.05], [6.94, 3.75, 8.8], [10.43, 2.08, 0.63], [3.82, 1.33, 5.42], [5.25, 9.72, 9.46], [7.75, 0.63, 9.11], [6.67, 2.3, 0.47], [10.61, 8.4, 4.77], [1.31, 6.9, 1.5], [1.71, 8.57, 3.37], [3.56, 7.32, 10.13], [10.28, 8.25, 9.06], [1.04, 1.54, 4.58], [2.24, 1.32, 7.87], [3.83, 9.43, 5.42], [5.17, 10.9, 7.19], [6.6, 1.68, 4.7], [8.73, 5.25, 10.49], [2.7, 9.3, 8.41], [2.18, 6.3, 7.6], [10.18, 5.99, 7.41], [3.86, 2.92, 0.34], [5.43, 7.51, 7.48], [4.97, 1.95, 9.18], [8.33, 1.17, 2.47], [0.7, 6.06, 10.16], [5.72, 4.39, 3.92], [6.62, 7.53, 0.75], [2.39, 0.87, 10.66], [7.51, 4.82, 6.31], [3.49, 6.75, 4.8], [4.69, 2.27, 2.68], [10.55, 0.66, 9.1], [8.23, 3.77, 2.66], [1.68, 3.78, 7.06], [1.45, 9.37, 0.05], [0.76, 5.87, 5.02], [2.06, 2.64, 2.15], [5.65, 5.86, 9.85], [5.14, 10.04, 3.38], [7.28, 10.37, 0.8], [5.75, 4.72, 1.3], [7.56, 8.74, 8.6], [2.75, 0.35, 2.99], [9.76, 9.9, 0.07], [3.87, 4.31, 9.07], [4.05, 8.51, 1.38], [9.92, 3.35, 5.27], [3.06, 3.83, 4.23], [7.74, 9.07, 3.22], [8.28, 7.29, 6.01], [3.35, 5.37, 1.75], [6.74, 9.5, 5.92], [9.55, 9.96, 6.94], [0.13, 10.87, 2.11], [9.84, 7.89, 1.79], [5.41, 7.3, 3.04], [4.55, 5.06, 6.63], [9.24, 6.14, 3.82], [1.39, 3.62, 10.07]], "Ti": [[6.04, 9.22, 7.76], [3.35, 1.46, 1.38], [2.72, 1.9, 4.02], [4.37, 4.14, 2.81]], "Zr": [[0.21, 6.91, 3.27], [0.63, 4.84, 8.46], [4.82, 6.61, 0.79], [5.49, 0.04, 5.09], [4.09, 6.24, 8.43], [8.68, 9.11, 5.25], [6.09, 9.17, 1.85], [9.01, 10.22, 2.07], [2.56, 5.17, 5.71], [3.41, 9.4, 10.44], [3.07, 10.62, 6.99], [9.43, 5.24, 5.61], [0.77, 10.27, 4.03], [1.49, 4.92, 0.89], [0.11, 7.9, 0.1], [3.68, 8.42, 3.66], [6.12, 0.57, 10.27], [2.9, 2.5, 9.32]]}}, "density": {"method": "The volume that VASP's r²SCAN+rVV10 gave after the learned potential's quench.", "known_error": "It was 4% from the measured density (root mean square) in 45 oxide glasses and dense films.", "g_per_cm3": 6.0}, "thermal_conductivity": {"method": "Calculated by the harmonic theory of Allen and Feldman, in r²SCAN+rVV10 without spin, by our plane-wave PAW DFT code. That relaxed the cell's atoms again at its volume, to 0.003 eV/Å, and found its force constants by perturbation theory, at 500 eV and Γ. They were interpolated to 4×4×4 wavevectors, with the long-ranged forces of the Born charges. A mode's diffusivity sums its couplings to the others by the heat flux, and we gave that sum's delta function a Gaussian's standard deviation of 1.1 meV, which is four spacings of the lower half of the modes. The modes have Bose–Einstein statistics, and the structure is frozen at every temperature. Anharmonicity, the long free paths of sound waves, any electrons' heat and a film's interfaces are left out.", "known_error": "It usually reads low, and it failed its check on films. For about 55 bulk oxide glasses at room temperature, it gave a median 0.8 of the measured value, and 0.65 to 1.1 for eight in ten. About a quarter of those were measured as diffusivities, which we multiplied by our own heat capacities. For 19 oxide and nitride films the median was 0.8 too, but that range was 0.5 to 1.6, and it predicted the changes between one laboratory's films no better than assuming none. In–Zn and In–Ga–Zn oxides read 0.45 to 0.75, and no oxide of Hf or Zr could be checked. Other temperatures are nearly unchecked, and the cold values can be much lower still, as Si₃N₄'s was at 100 K.", "at_300_k_w_per_m_k": 0.902, "along_x_y_and_z_at_300_k_w_per_m_k": [0.879, 0.879, 0.948], "by_temperature_w_per_m_k": {"100 K": 0.441, "150 K": 0.62, "200 K": 0.749, "250 K": 0.839, "300 K": 0.902, "400 K": 0.979, "500 K": 1.02, "600 K": 1.05}}, "dielectric_response": {"method": "Perturbation theory in r²SCAN+rVV10 by our DFT code, on a shifted 2×2×2 mesh, with the ions' part from the harmonic modes at Γ. One soft mode can dominate that part in a cell.", "known_error": "These weren't themselves checked against measurements. In 356 oxide cells both constants were a median 2% above those of a method in VASP, whose static constant erred by about 25% against measured oxides. That one was 1.6 to 1.8 times too high for five of nine films with much La or Zr, and only 0.4 to 0.6 of the four highest measured constants, those of Nb₂O₅, SrTa₂O₆, LaLuO₃ and a bismuth borate.", "electronic_dielectric_constant": 4.6, "static_dielectric_constant": 25.8, "mean_born_charges_e": {"Hf": 4.95, "La": 4.32, "O": -2.59, "Ti": 4.67, "Zr": 5.15}}, "run_times": ["r²SCAN+rVV10 relaxation, perturbation theory with a field and Allen–Feldman sums in our DFT code (98 atoms): 625 s on 16 vCPUs (AMD EPYC)."]}